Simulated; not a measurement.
{"material": "amorphous W₆₃Ti₁₉Al₁₈", "nominal_atomic_percent": {"Al": 18.0, "Ti": 19.0, "W": 63.0}, "how_its_cells_were_made": "The learned potential PET-MAD-S 1.6 cooled 6 melts of about 100 atoms (starting temperature 3000 to 3300 K) at 33 to 310 K/ps, with its pressure corrected to DFT's, to 45% of their starting temperature, and then to 300 K in a few ps. VASP, in r²SCAN at one k-point, without spin, then relaxed each glass's atoms and volume at 0 K. So fast a quench leaves more disorder than a real glass has, and the composition may really crystallise or unmix.", "cell": "Number 3 of 6. One cell's values scatter about the glass's.", "atoms_in_the_cell": {"Al": 18, "Ti": 19, "W": 63}, "structure": {"method": "A learned potential's quench, relaxed in r²SCAN by VASP.", "cubic_cell_side_angstrom": 11.787, "positions_angstrom": {"Al": [[3.35, 8.85, 2.37], [3.33, 8.42, 11.45], [5.14, 4.05, 5.31], [1.34, 7.34, 3.75], [5.55, 2.69, 8.46], [0.72, 5.2, 2.25], [3.51, 7.61, 8.86], [9.83, 10.69, 4.24], [10.92, 1.75, 10.22], [4.84, 0.13, 7.97], [2.32, 4.67, 4.9], [10.53, 7.62, 3.44], [3.86, 6.63, 3.99], [10.95, 0.81, 2.63], [9.87, 3.49, 2.49], [10.2, 6.23, 1.2], [1.76, 10.26, 0.43], [1.61, 0.4, 4.44]], "Ti": [[4.17, 11.39, 2.97], [2.36, 9.62, 5.05], [7.06, 11.05, 4.22], [0.69, 8.58, 10.46], [9.52, 6.7, 7.85], [11.02, 5.04, 4.58], [5.15, 4.85, 0.14], [8.78, 10.81, 1.81], [8.58, 2.54, 8.83], [11.49, 10.94, 6.37], [10.59, 2.15, 5.04], [3.04, 4.5, 7.8], [7.01, 4.75, 7.18], [9.06, 1.35, 0.33], [11.48, 7.9, 5.98], [0.48, 10.0, 2.9], [1.81, 0.81, 1.83], [7.8, 5.85, 9.83], [5.35, 8.89, 4.61]], "W": [[2.53, 3.7, 0.98], [2.15, 1.13, 11.19], [8.34, 5.92, 3.0], [10.76, 9.0, 8.44], [4.18, 9.4, 7.14], [8.93, 0.56, 6.26], [10.1, 7.22, 10.53], [5.79, 7.08, 2.13], [9.66, 11.51, 8.53], [5.23, 5.41, 9.2], [11.44, 11.65, 0.3], [8.47, 1.34, 3.49], [6.56, 0.5, 1.51], [7.04, 10.53, 11.37], [5.26, 4.47, 2.73], [6.75, 2.93, 10.87], [8.14, 8.93, 9.25], [3.91, 2.04, 6.28], [2.69, 1.64, 8.75], [7.83, 3.76, 4.57], [0.47, 11.27, 9.32], [4.52, 2.04, 1.15], [9.75, 10.28, 10.8], [7.26, 0.3, 9.23], [2.84, 5.81, 10.56], [2.97, 10.55, 9.59], [0.41, 4.76, 6.96], [0.03, 2.71, 0.72], [6.12, 9.61, 1.92], [2.33, 11.58, 6.95], [4.25, 10.95, 0.39], [8.85, 6.54, 5.44], [6.64, 1.74, 6.24], [0.9, 7.66, 1.15], [3.36, 2.45, 3.62], [11.29, 1.81, 7.67], [4.64, 11.44, 5.44], [8.99, 9.21, 6.34], [0.4, 5.51, 11.39], [0.66, 6.54, 8.75], [7.27, 3.16, 1.62], [1.18, 3.59, 9.87], [4.61, 6.42, 6.6], [3.17, 6.25, 1.35], [0.74, 2.91, 3.42], [5.85, 1.82, 3.75], [9.62, 4.0, 11.41], [6.53, 7.66, 7.71], [2.16, 6.98, 6.26], [3.85, 3.28, 10.37], [7.63, 5.57, 0.62], [6.38, 6.26, 4.72], [5.49, 9.72, 9.42], [10.56, 4.39, 9.03], [5.74, 7.51, 10.88], [1.48, 9.1, 7.75], [1.39, 2.47, 6.14], [8.05, 8.17, 0.44], [5.01, 0.82, 10.47], [9.4, 3.99, 6.67], [6.89, 10.54, 6.99], [10.49, 9.01, 1.18], [7.95, 8.6, 3.63]]}}, "density": {"method": "The volume that VASP's r²SCAN gave after the learned potential's quench.", "known_error": "Against 31 measured amorphous metals it was 3% high on average, and its root-mean-square error in a change was 9%.", "g_per_cm3": 13.2}, "resistivity": {"method": "Calculated by the Kubo–Greenwood formula, in r²SCAN without spin, by our plane-wave PAW DFT code, at 500 eV on a shifted 3×3×3 mesh. The formula's delta function is broadened to a half-width of 0.1 eV at 1/e of its height. The conductivity is averaged over the axes. The structure is VASP's relaxed one, with no thermal motion, so the temperature enters only by the Fermi function. Spin–orbit coupling, localisation beyond the cell, and a real sample's impurities, voids and surfaces are left out.", "known_error": "It narrowly missed our bar on 93 measured amorphous metals with under 40% of Mn, Fe and Co. It was about 10% low on average, and the root-mean-square error of the logarithm was 26% (32% among films), against 53% for one constant. By a split made afterwards, the 71 that are based on transition metals give 21% against 28%, with 83% of clearly different pairs in the right order, where our bar is 85%. All ten that measure over 300 µΩ cm came out at 0.4 to 0.7 of that. Only one of the 93 held nitrogen, and none was a boride or phosphide of an early transition metal.", "cautions": ["Some of these results are doubtful; see the notes after them."], "at_300_k_microohm_cm": 162.0, "at_other_broadenings_microohm_cm": {"0.05 eV": 170.0, "0.2 eV": 156.0, "0.4 eV": 149.0}, "notes_on_the_results": {"cautions": ["In this cell, the program found no broadening at which the conductivity is level at 300 K.", "Among the checked alloys that were calculated at 100 to 200 µΩ cm, one constant did as well as this method (22%), so a small difference from another such alloy may not be real."]}}, "density_of_states": {"method": "Our sums over the same levels, in r²SCAN without spin, by our plane-wave PAW DFT code, each broadened by exp(−x²/s²) with s = 0.15 eV, and counting both spins.", "known_error": "It wasn't checked against measurements. A measured Sommerfeld coefficient is larger than the bare one, by the electrons' coupling to vibrations and spins.", "at_the_fermi_level_per_ev_and_atom": 0.69}, "run_times": ["r²SCAN ground state and Kubo–Greenwood sums in our DFT code (100 atoms): 234 s on 16 vCPUs (AMD EPYC)."]}